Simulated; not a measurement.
{"formula": "C5H7Br3N2", "space_group": "P2_1/c", "property": "refractive index and optical absorption", "method": {"name": "r²SCAN+rVV10 by independent particles, moved to HSE06's gap, without excitons, local fields, phonons or spin–orbit coupling", "program": "dft", "known_error": "In our tests on three crystals of molecules or rare-gas atoms the refractive index was 6 to 9% too high, partly because their relaxed cells are denser than the measured ones."}, "notes": ["Local fields, which are strong in a molecule or a molecular ion, would lower the index most along its bonds, and can halve the birefringence.", "The onsets rest on HSE06's gap, which is too narrow in such crystals, and leave out excitons, which lower a real edge and so take back much of that error, or reverse it. In our two tests, that gap lay 0.3 and 0.4 eV above the measured edge of absorption.", "Coordinates of k are in the reciprocal axes of the conventional cell.", "The remaining notes are on the crystal's structure and ground state.", "In a crystal of molecules, the gap in r²SCAN+rVV10 was typically 35 to 45% narrower than by G₀W₀ in our tests."], "caution": "Some of these results are doubtful; see the notes after them.", "values": {"refractive_index_at_long_wavelengths": 1.8, "electronic_permittivity": 3.24, "refractive_index_at_589_nm": 1.84, "refractive_index_at_589_nm_by_polarisation": {"at 36° from a": 1.73, "along b": 1.83, "at 50° from c": 1.95}, "birefringence_at_long_wavelengths": 0.204, "birefringence_at_589_nm": 0.225, "abbe_number": 29, "onset_of_direct_absorption_at_1_per_μm_eV": 5.15, "onset_above_band_gap_eV": 0.0, "onset_of_direct_absorption_at_10_per_μm_eV": 5.2, "direct_absorption_at_589_nm_per_μm": 0, "efficiency_of_an_ideal_solar_cell_0.5_μm_thick_by_direct_absorption_percent": 0.0}, "structure": {"cell": {"a": 5.565, "b": 11.156, "c": 14.266, "beta": 103.9}, "sites": [["C", "4e", 0.0242, 0.1316, 0.4097], ["C", "4e", 0.057, 0.1523, 0.7805], ["C", "4e", 0.2411, 0.1891, 0.8677], ["C", "4e", 0.433, 0.2168, 0.5019], ["C", "4e", 0.4228, 0.689, 0.5116], ["H", "4e", 0.0077, 0.2273, 0.7307], ["H", "4e", 0.0414, 0.6224, 0.0245], ["H", "4e", 0.092, 0.0456, 0.3904], ["H", "4e", 0.1106, 0.6181, 0.7014], ["H", "4e", 0.1269, 0.662, 0.1489], ["H", "4e", 0.1345, 0.0802, 0.7456], ["H", "4e", 0.4874, 0.558, 0.6278], ["N", "4e", 0.2245, 0.2184, 0.4258], ["N", "4e", 0.4542, 0.1325, 0.9051], ["Br", "4e", 0.1186, 0.638, 0.437], ["Br", "4e", 0.4135, 0.0859, 0.222], ["Br", "4e", 0.4799, 0.1057, 0.6018]], "relaxed_in": "r²SCAN+rVV10", "starting_structure": "a measured one from the Crystallography Open Database"}, "ground_state": {"method": "r²SCAN+rVV10", "program": "dft", "energy_above_hull_meV_per_atom": 252, "magnetic_order": "none"}, "notes_on_the_results": {"notes": ["Every transition is moved up by 0.88 eV, which makes the least direct gap 5.15 eV, as in HSE06. That is also its band gap.", "The transition across r²SCAN+rVV10's least direct gap, at the zone-boundary point k = (0.5, 0, 0), is weak: its Kane energy 2|p|²/m is 0.36 eV, as a mean over polarisations. The first transition at that point whose mean Kane energy is 1 eV or more lies 0.42 eV higher. But absorption is strong just above that gap, so the transition across the least direct gap doesn't describe the edge.", "Some polarisation reaches 1 per μm at 5.15 eV, and at 5.24 eV all of them do, a spread of 0.10 eV. The first polarisation lies at 44° from a and the last at 29° from a, 73° apart.", "Up to 12 eV, the mean ε₂, smoothed by 0.1 eV, has peaks of 5.3 at 5.9 eV, 2.2 at 7.8 eV, 2.5 at 8.6 eV and 4.3 at 11.0 eV.", "Spin–orbit coupling, which is left out, narrows the band gap by 0.05 eV, and may move the onsets by as much."]}, "run_times": {"this_property": ["HSE06 single point with band energies (68 atoms, 6 k-points, bands at 6 k-points): 32 s on 32 vCPUs (Intel Xeon).", "r²SCAN+rVV10 single point with independent-particle optics (68 atoms, 20 k-points, 306 bands, k·p interpolation between the k-points): 98 s on 16 vCPUs (Intel Xeon).", "r²SCAN+rVV10 single point with independent-particle optics (68 atoms, 20 k-points, 1 k-point for the optics, 112 empty bands): 52 s on 16 vCPUs (Intel Xeon).", "Together these used 57 vCPU-minutes."]}}